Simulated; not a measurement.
{"material": "amorphous BeHfO₃ on GaN", "family": "amorphous insulators on GaN and silicon carbide", "design": {"channel": "GaN", "host": "Be", "guest": "Hf", "share": 0.5, "nitrogen": 0}, "what": "one cell of amorphous BeHfO₃", "formula": "Be23Hf23O69", "method": "Quenched from the melt with the learned potential PET-MAD, which also gave the vibrations, and relaxed with its cell in r²SCAN (our DFT code). The gap with vibrations is from one snapshot, so its difference from the gap at rest is noisy. A gap is at Γ. It passes over one filled level for every 20 anions, and up to as many empty ones that are spread over fewer than ten atoms. The optical permittivity is from r²SCAN in VASP.", "check_against_measurements": {"summary": "Barriers for holes were compared with 18 photoemission values from three groups, mostly of simple oxides on GaN. A change of insulator within one group's values was 0.63 eV off, against 1.03 eV for predicting no change, but among the metal oxides alone it was hardly better than predicting no change. Barriers for electrons failed the same check (1.6 eV off, no better than no change), and oxynitrides, the interface's own dipole and the other properties are unchecked.", "properties": {"barrier for holes": {"bar": "missed, with an error in a change of 0.63 eV, where 0.5 was allowed and predicting no change gives 1.03", "least_change_taken_as_resolved": "0.65 eV"}}, "failed": {"barrier for electrons": "an error in a change of 1.63 eV, against a bar of 0.50 and 1.60 for predicting no change"}}, "known_limit": "Against 12 measured cases on GaN and SiC, ten of this method's conduction edges were within about 0.8 eV, as often high as low. MgO's was about 3 eV too low, and that of an oxide of Al and Ti 1.5 eV too high. So a change in the barrier for electrons between insulators was no better than predicting none.", "caveats": ["By our own rule, a cell is partly crystallised if its cations' strongest Bragg peak is over half a perfect crystal's. Glassy ones have 0.15 to 0.4 of it, and some lie between.", "The hybrid's gaps of these glasses can miss those of real films by about 2 eV either way. Silica's is 9.9 eV against a measured 8.9 (Afanas'ev and Stesmans, 2000), and MgO's barriers on GaN are 2.3 eV for holes and 0.1 for electrons, against a measured 1.2 and 2.8 (Supardan and colleagues, 2019)."], "quench_ps": 14.7, "partly_crystallised": false, "density_g_cm3": 6.843, "optical_permittivity_zz": 3.527, "gap_ev": {"r2scan": 4.85, "hse06": 5.979, "dielectric_dependent_pbe0": 7.061, "dielectric_dependent_pbe0_with_vibrations": 6.503}, "cations": {"Be": {"anions_around": 3.826, "median_bond_angstrom": 1.612}, "Hf": {"anions_around": 6.435, "median_bond_angstrom": 2.112}}, "largest_force_left_ev_angstrom": 0.029, "structure_from_learned_potential": {"lattice_angstrom": [[10.96, 0.0, 0.0], [0.0, 10.96, 0.0], [0.0, 0.0, 10.96]], "sites_fractional": [["Hf", 0.1439, 0.253, 0.4402], ["Be", 0.5783, 0.8892, 0.6278], ["Be", 0.8106, 0.3908, 0.1326], ["Be", 0.2625, 0.7576, 0.6239], ["Hf", 0.8448, 0.3093, 0.4064], ["O", 0.5529, 0.5821, 0.4253], ["O", 0.7081, 0.1177, 0.0558], ["O", 0.0209, 0.9752, 0.6262], ["Hf", 0.5277, 0.121, 0.0509], ["Hf", 0.204, 0.7444, 0.8996], ["O", 0.5265, 0.5882, 0.1198], ["O", 0.5698, 0.305, 0.5821], ["Be", 0.5913, 0.679, 0.022], ["O", 0.6937, 0.3485, 0.8185], ["O", 0.5954, 0.1408, 0.7478], ["O", 0.9544, 0.8591, 0.1656], ["O", 0.8177, 0.9725, 0.29], ["O", 0.2935, 0.6653, 0.0403], ["O", 0.5015, 0.2974, 0.0074], ["Be", 0.0025, 0.1061, 0.6942], ["O", 0.4758, 0.976, 0.673], ["Hf", 0.8685, 0.8957, 0.7473], ["Be", 0.2809, 0.7912, 0.1208], ["Be", 0.3441, 0.9547, 0.7443], ["O", 0.521, 0.9946, 0.9265], ["O", 0.4054, 0.8604, 0.1061], ["Hf", 0.0054, 0.396, 0.6789], ["O", 0.8068, 0.723, 0.3328], ["O", 0.9039, 0.2864, 0.7787], ["Be", 0.9855, 0.8707, 0.5322], ["O", 0.963, 0.5835, 0.6513], ["Hf", 0.5551, 0.4325, 0.8904], ["Be", 0.2445, 0.167, 0.123], ["O", 0.5608, 0.7666, 0.2807], ["O", 0.528, 0.7582, 0.9207], ["O", 0.3462, 0.3119, 0.6982], ["O", 0.9167, 0.0863, 0.1051], ["Hf", 0.8528, 0.6305, 0.9926], ["O", 0.0603, 0.8508, 0.8144], ["Hf", 0.7735, 0.9461, 0.1031], ["O", 0.3264, 0.8726, 0.8689], ["Be", 0.8553, 0.5981, 0.7464], ["O", 0.8173, 0.7209, 0.8218], ["Be", 0.8907, 0.8353, 0.3015], ["Hf", 0.6649, 0.0315, 0.3852], ["O", 0.313, 0.7151, 0.4909], ["O", 0.2588, 0.2448, 0.9957], ["O", 0.8413, 0.3234, 0.0165], ["O", 0.7959, 0.2909, 0.232], ["Hf", 0.3532, 0.0849, 0.3385], ["Be", 0.1213, 0.8882, 0.6805], ["O", 0.6572, 0.5778, 0.9248], ["O", 0.2018, 0.4184, 0.3696], ["O", 0.1821, 0.764, 0.2335], ["O", 0.8662, 0.8044, 0.578], ["O", 0.6729, 0.8928, 0.7445], ["Be", 0.4406, 0.8698, 0.9613], ["Hf", 0.7437, 0.2242, 0.6856], ["O", 0.7587, 0.1623, 0.478], ["O", 0.107, 0.7706, 0.5754], ["O", 0.0219, 0.6716, 0.0274], ["O", 0.3827, 0.1117, 0.1596], ["O", 0.2633, 0.6679, 0.7397], ["O", 0.0051, 0.3833, 0.4802], ["O", 0.7364, 0.5996, 0.644], ["Hf", 0.0397, 0.9914, 0.9784], ["O", 0.1706, 0.5075, 0.5876], ["O", 0.5125, 0.5189, 0.7189], ["Be", 0.4919, 0.8747, 0.2138], ["Hf", 0.8609, 0.6372, 0.4878], ["Be", 0.8227, 0.2011, 0.0885], ["O", 0.0858, 0.2222, 0.6326], ["O", 0.7598, 0.4956, 0.3976], ["O", 0.5914, 0.9896, 0.2064], ["O", 0.7917, 0.5291, 0.1401], ["O", 0.7198, 0.7531, 0.083], ["O", 0.1347, 0.0721, 0.1228], ["Be", 0.0682, 0.7706, 0.1249], ["Hf", 0.303, 0.4865, 0.7299], ["Be", 0.0821, 0.6284, 0.5791], ["Hf", 0.0173, 0.0332, 0.2623], ["O", 0.3029, 0.18, 0.495], ["O", 0.8834, 0.5046, 0.8557], ["O", 0.0033, 0.8765, 0.3886], ["Hf", 0.1962, 0.8295, 0.3971], ["O", 0.6204, 0.8961, 0.4889], ["O", 0.1467, 0.4048, 0.8003], ["O", 0.3821, 0.8979, 0.3539], ["O", 0.0713, 0.103, 0.8393], ["O", 0.5095, 0.1165, 0.4306], ["O", 0.2584, 0.8981, 0.6472], ["O", 0.8647, 0.9324, 0.938], ["Be", 0.5704, 0.0062, 0.7894], ["Be", 0.2629, 0.3767, 0.2504], ["Be", 0.3497, 0.3591, 0.0205], ["Hf", 0.6243, 0.7054, 0.7774], ["O", 0.3245, 0.0994, 0.7634], ["O", 0.1786, 0.0171, 0.3663], ["O", 0.235, 0.233, 0.2633], ["O", 0.0327, 0.6126, 0.4323], ["O", 0.368, 0.4586, 0.9058], ["O", 0.5253, 0.7496, 0.6304], ["O", 0.7976, 0.3751, 0.5839], ["Be", 0.8356, 0.3656, 0.8805], ["Be", 0.38, 0.5646, 0.0997], ["O", 0.988, 0.1844, 0.3609], ["O", 0.3293, 0.436, 0.1434], ["Be", 0.1137, 0.4936, 0.4476], ["Hf", 0.6654, 0.6175, 0.2553], ["Hf", 0.4446, 0.1671, 0.6253], ["Hf", 0.4861, 0.7563, 0.4496], ["Hf", 0.211, 0.224, 0.8188], ["Hf", 0.6262, 0.4734, 0.5629], ["O", 0.1559, 0.859, 0.0386], ["O", 0.8501, 0.076, 0.712]]}, "structure_after_r2scan": {"lattice_angstrom": [[10.953, -0.063, 0.008], [-0.063, 11.144, 0.292], [0.008, 0.292, 10.777]], "sites_fractional": [["Hf", 0.1418, 0.2548, 0.4346], ["Be", 0.5808, 0.8964, 0.6252], ["Be", 0.7819, 0.3797, 0.142], ["Be", 0.2628, 0.7561, 0.6271], ["Hf", 0.8417, 0.3102, 0.4104], ["O", 0.5558, 0.5922, 0.4337], ["O", 0.7094, 0.1058, 0.0274], ["O", 0.022, 0.9718, 0.6237], ["Hf", 0.5261, 0.1147, 0.0433], ["Hf", 0.2054, 0.7395, 0.9025], ["O", 0.523, 0.5925, 0.1327], ["O", 0.5744, 0.3071, 0.5754], ["Be", 0.5874, 0.674, 0.0246], ["O", 0.6933, 0.3554, 0.8087], ["O", 0.5972, 0.1414, 0.7518], ["O", 0.9583, 0.8672, 0.1649], ["O", 0.8175, 0.9759, 0.2878], ["O", 0.2936, 0.6639, 0.0501], ["O", 0.5028, 0.2926, 0.0024], ["Be", 0.0093, 0.0993, 0.6937], ["O", 0.4792, 0.9812, 0.6689], ["Hf", 0.8717, 0.8948, 0.7481], ["Be", 0.2807, 0.79, 0.1247], ["Be", 0.3453, 0.9542, 0.7393], ["O", 0.5178, 0.9897, 0.9242], ["O", 0.4041, 0.8612, 0.1068], ["Hf", 0.0053, 0.3912, 0.6742], ["O", 0.8088, 0.7295, 0.3325], ["O", 0.905, 0.2898, 0.7924], ["Be", 0.9866, 0.8678, 0.5333], ["O", 0.9663, 0.5777, 0.6563], ["Hf", 0.5539, 0.4312, 0.8831], ["Be", 0.2446, 0.1655, 0.1187], ["O", 0.5636, 0.7754, 0.2804], ["O", 0.5296, 0.7584, 0.9216], ["O", 0.351, 0.3123, 0.6975], ["O", 0.9166, 0.0868, 0.0937], ["Hf", 0.8507, 0.6262, 0.0036], ["O", 0.0621, 0.8442, 0.8153], ["Hf", 0.7724, 0.9416, 0.1], ["O", 0.3281, 0.8659, 0.8653], ["Be", 0.8578, 0.5969, 0.7534], ["O", 0.8198, 0.7194, 0.8246], ["Be", 0.8917, 0.8423, 0.3029], ["Hf", 0.6682, 0.0472, 0.381], ["O", 0.3163, 0.7185, 0.4955], ["O", 0.2607, 0.2447, 0.9905], ["O", 0.8227, 0.3202, 0.0247], ["O", 0.7537, 0.2957, 0.2563], ["Hf", 0.3516, 0.0896, 0.3396], ["Be", 0.123, 0.8851, 0.6805], ["O", 0.6488, 0.5749, 0.929], ["O", 0.2008, 0.4196, 0.3601], ["O", 0.1831, 0.7655, 0.2417], ["O", 0.8669, 0.803, 0.5812], ["O", 0.6761, 0.8967, 0.7439], ["Be", 0.4407, 0.8662, 0.9609], ["Hf", 0.7502, 0.2205, 0.693], ["O", 0.7623, 0.1601, 0.4913], ["O", 0.1068, 0.7682, 0.5755], ["O", 0.0163, 0.6716, 0.0459], ["O", 0.381, 0.111, 0.157], ["O", 0.2596, 0.662, 0.7439], ["O", 0.0084, 0.3845, 0.4737], ["O", 0.7392, 0.5967, 0.6528], ["Hf", 0.0425, 0.9818, 0.982], ["O", 0.1729, 0.5087, 0.5798], ["O", 0.5072, 0.5173, 0.71], ["Be", 0.4898, 0.8818, 0.2151], ["Hf", 0.8627, 0.6406, 0.4906], ["Be", 0.8234, 0.1846, 0.0471], ["O", 0.082, 0.2198, 0.6303], ["O", 0.7605, 0.5046, 0.407], ["O", 0.5917, 0.9973, 0.2009], ["O", 0.7815, 0.5196, 0.1481], ["O", 0.7194, 0.747, 0.0857], ["O", 0.1363, 0.0685, 0.12], ["Be", 0.0688, 0.7706, 0.1343], ["Hf", 0.304, 0.4854, 0.7231], ["Be", 0.0842, 0.6256, 0.5757], ["Hf", 0.015, 0.0405, 0.2625], ["O", 0.3022, 0.1852, 0.4933], ["O", 0.8798, 0.5068, 0.8706], ["O", 0.0036, 0.8804, 0.3888], ["Hf", 0.1983, 0.8353, 0.4008], ["O", 0.6228, 0.9077, 0.484], ["O", 0.1484, 0.3961, 0.7943], ["O", 0.3834, 0.9054, 0.3541], ["O", 0.078, 0.0934, 0.8373], ["O", 0.5104, 0.1228, 0.4263], ["O", 0.2597, 0.8958, 0.6425], ["O", 0.8664, 0.9248, 0.9384], ["Be", 0.5708, 0.0057, 0.7875], ["Be", 0.2616, 0.3746, 0.2437], ["Be", 0.3507, 0.3578, 0.016], ["Hf", 0.6295, 0.7101, 0.7799], ["O", 0.3244, 0.0959, 0.7588], ["O", 0.1766, 0.0219, 0.3693], ["O", 0.2319, 0.2338, 0.2569], ["O", 0.032, 0.6139, 0.4307], ["O", 0.3677, 0.4582, 0.9015], ["O", 0.5293, 0.7586, 0.6333], ["O", 0.8072, 0.3715, 0.5879], ["Be", 0.8313, 0.3713, 0.8844], ["Be", 0.3811, 0.5637, 0.106], ["O", 0.9838, 0.1913, 0.3528], ["O", 0.3342, 0.4315, 0.1377], ["Be", 0.1139, 0.4947, 0.4397], ["Hf", 0.6643, 0.6235, 0.2602], ["Hf", 0.4475, 0.1728, 0.621], ["Hf", 0.4893, 0.7627, 0.4512], ["Hf", 0.2137, 0.2195, 0.8133], ["Hf", 0.6319, 0.4737, 0.5674], ["O", 0.16, 0.853, 0.0399], ["O", 0.8605, 0.0777, 0.7196]]}, "run_times": ["r²SCAN and HSE06 on the channel's crystal in our DFT code (4 atoms): 11 s on 16 vCPUs (Intel Xeon).", "melt, quench and vibrations of the glass with PET-MAD, 6 runs (115 atoms): 3,082 to 3,896 s each on 4 vCPUs (AMD EPYC).", "r²SCAN relaxation of the glass in our DFT code, 6 runs (115 atoms): 161 to 520 s each on 16 vCPUs (AMD EPYC, Intel Xeon).", "levels of the glass in our DFT code, once with HSE06 and twice with dielectric-dependent PBE0, 6 runs (115 atoms): 367 to 739 s each on 16 vCPUs (AMD EPYC, Intel Xeon).", "melt and quench of the insulator on the channel with PET-MAD, 10 runs (297 atoms): 761 to 1,941 s each on 16 vCPUs (AMD EPYC, Intel Xeon).", "r²SCAN relaxation of the stack in our DFT code, 10 runs (387 atoms): 468 to 1,566 s each on 16 vCPUs (AMD EPYC, Intel Xeon)."]}